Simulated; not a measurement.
{"formula": "Sr2In4Ga3Al", "space_group": "P-4m2", "property": "orbital make-up of the electronic states", "method": {"name": "r²SCAN, with Löwdin's projections of the states", "program": "our DFT code", "known_error": "In our tests on 61 crystals, our DFT code and VASP agreed within 0.05 eV on a centre and 1 point on a share nine times in ten, but another choice of orbitals often changes a share by 10 to 60% of itself, and typically moves a centre by 0.1 eV, or by 0.3 for an early metal's d and 0.7 for a metal's p."}, "notes": ["Our DFT code projects the states on free atoms' orbitals, made orthogonal by Löwdin's method, and our own script averages over energy, so counts and shares are approximate.", "A shell's centre is the mean energy of the middle 80% of its filled states, over all its element's atoms, and its marks are the means around their 10% and 90% points. Its count includes its share of the bonds, so a formally empty shell has one too.", "Energies are from the Fermi level, and states are counted down to −17 eV. A shell may have gaps between its marks, so its centre is a mean and needn't be a level. Weight in a distant band can pull a mark far out, and the centre too.", "Densities of states are of both spins, and are converged to about 5%, except beside narrow peaks and in dips. Those at the Fermi level are averaged over about 0.1 eV, so beside a steep edge they take in its tail.", "The rest of the states lies in shells that aren't named, such as most elements' outer s, or in no orbital, as between the atoms. Most metals' empty p shells aren't projected on, so their neighbours' counts and shares take in part of that weight.", "The empty d shell of Sr is projected on for the shares, and not for the counts.", "The d shell of Sr is wide enough to take in part of the neighbours' states, so its weight at the Fermi level can be too high.", "These states are calculated without spin–orbit coupling, which would split In 5p."], "values": {"filled_shells": {"In 5s": {"electrons_per_atom": 1.1, "centre_eV": -6.13, "lower_mark_eV": -9.3, "upper_mark_eV": -2.2}, "In 5p": {"electrons_per_atom": 2.2, "centre_eV": -3.38, "lower_mark_eV": -7.9, "upper_mark_eV": -0.9}, "Ga 4s": {"electrons_per_atom": 1.1, "centre_eV": -6.59, "lower_mark_eV": -9.4, "upper_mark_eV": -2.4}, "Ga 4p": {"electrons_per_atom": 2.4, "centre_eV": -3.13, "lower_mark_eV": -7.2, "upper_mark_eV": -0.8}, "Al 3p": {"electrons_per_atom": 2.1, "centre_eV": -3.31, "lower_mark_eV": -8.0, "upper_mark_eV": -0.8}}, "states_at_the_fermi_level_per_eV_per_atom": 0.19, "mean_states_per_eV_per_atom_in_ranges_from_the_fermi_level": {"−1.5 to 0 eV": 0.33, "−0.3 to 0 eV": 0.21, "0 to 0.3 eV": 0.22, "0 to 1.5 eV": 0.4}, "shares_at_the_fermi_level_percent": {"In 5p": 31, "Ga 4p": 27, "Sr 4d": 14, "In 5s": 11, "Al 3p": 6, "Ga 4s": 5, "the rest": 6}, "states_at_the_fermi_level_per_eV_per_atom_of_its_element": {"Sr 4d": 0.14, "In 5s": 0.051, "In 5p": 0.15, "Ga 4s": 0.033, "Ga 4p": 0.17, "Al 3p": 0.12}}, "structure": {"cell": {"a": 4.677, "c": 11.463}, "sites": [["Sr", "2g", 0, 0.5, 0.252], ["In", "1a", 0, 0, 0], ["In", "1b", 0.5, 0.5, 0], ["In", "2g", 0, 0.5, 0.6326], ["Ga", "1c", 0.5, 0.5, 0.5], ["Ga", "2g", 0, 0.5, 0.8636], ["Al", "1d", 0, 0, 0.5]], "relaxed_in": "r²SCAN", "starting_structure": "a calculated one from the Alexandria database"}, "ground_state": {"method": "r²SCAN", "program": "our DFT code", "energy_above_hull_meV_per_atom": 46, "magnetic_order": "none"}, "notes_on_the_results": {"notes": ["Within 1.5 eV of the Fermi level the density of states, per eV and atom and averaged over about 0.1 eV, is highest (0.59) at +0.85 eV. Within 1.5 eV of the Fermi level it is lowest (0.17) at −0.05 eV."]}, "run_times": {"this_property": ["Our DFT code, r²SCAN single point with density of states, 2 runs (10 atoms, 192 k-points, 1,176-point k-mesh for the density of states): 31 to 32 s each on 16 vCPUs (AMD EPYC).", "Of these, the runs added for the analysis of the shells (methods run: r²SCAN) used 8.3 vCPU-minutes.", "Of these, the runs added for the analysis of the Fermi level (methods run: r²SCAN) used 8.5 vCPU-minutes.", "A calculation may also rest on runs that weren't added for it."]}}